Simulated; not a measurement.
{"formula": "SrLaCuSe3", "space_group": "Cmcm", "property": "large polarons", "method": {"name": "r²SCAN+rVV10, by Fröhlich's model and Feynman's solution of it, from the band masses, the Born charges and the vibrations at Γ, with the response to a field in r²SCAN", "program": "dft", "known_error": "In our tests on six simple semiconductors and halides, the electrons' coupling lay within 20% of the value that follows from measurements in five (listed by Devreese, arXiv:cond-mat/0004497) and was half of it in CuCl (whose measured phonon we took from memory), and holes, edges of d or f bands and compounds of Pb, Bi or Po weren't tested."}, "notes": ["Spin–orbit coupling is left out. Where an edge is made of the levels of Se, other than s levels, it can change that carrier's mass severalfold, and the other values change with the mass.", "Masses are in electron masses, at the polar phonons' energy from each band edge, and α is the Fröhlich coupling. The model leaves out short-range forces, which can trap a carrier whatever its α.", "Here k is in the reciprocal vectors of the cell that is given.", "The remaining notes are on the crystal's structure and ground state.", "r²SCAN+rVV10 puts Cu's and Ag's filled d levels too high, so such a compound's gap is typically 0.6 to 1.1 eV too narrow, and can close."], "caution": "The crystal's structure or ground state is in some doubt; see the notes after the results.", "structure": {"cell": {"a": 4.183, "b": 13.425, "c": 11.145}, "sites": [["Sr", "4c", 0, 0.2503, 0.25], ["La", "4a", 0, 0, 0], ["Cu", "4c", 0, 0.5297, 0.25], ["Se", "4c", 0, 0.9225, 0.25], ["Se", "8f", 0, 0.3558, 0.5788]], "relaxed_in": "r²SCAN+rVV10", "starting_structure": "a calculated one from the Open Quantum Materials Database"}, "values": {"electron_frohlich_coupling": 1.77, "electron_polaron_binding_meV": 41, "electron_polaron_mass_m_e": 1.0, "hole_frohlich_coupling": 2.04, "hole_polaron_binding_meV": 48, "hole_polaron_mass_m_e": 1.9, "mean_longitudinal_polar_phonon_meV": 23}, "ground_state": {"method": "r²SCAN+rVV10", "program": "dft", "energy_above_hull_meV_per_atom": 21, "magnetic_order": "none"}, "notes_on_the_results": {"notes": ["ε∞ is 6.63 and ε₀ is 14.1, and 1/ε∞ − 1/ε₀, as a mean over directions, is 0.0795. The longitudinal polar modes that screen most lie between 15 and 26 meV.", "Electrons, at the zone-boundary point k = (0, 1, 0): the conductivity mass is 0.73, and α uses ⟨√m⟩² = 0.79. Summed over the polar modes, α is 1.77, and with a mean phonon of 23 meV the length √(ħ/2mω) is 14.6 Å. The polaron is bound by 40.9 meV, and its mass is 1.0.", "Holes, at Γ: the conductivity mass is 1.3, and α uses ⟨√m⟩² = 1.1, over 3 bands. Summed over the polar modes, α is 2.04, and with a mean phonon of 23 meV the length √(ħ/2mω) is 12.6 Å. The polaron is bound by 47.5 meV, and its mass is 1.9. The bands' mixing, which is left out, would make the polaron heavier. By direction and band, the masses run from about 0.46 to 1.8 or more, so one mass stands for them only roughly.", "Each band within 0.12 eV of an edge is calculated out to 0.4 Å⁻¹ from it, and interpolated smoothly between the calculated directions. The conductivity mass is from the carriers' mean squared speed in those bands, by Boltzmann's weights. Their kT is set to two fifths of the phonons' energy, so that a parabolic band's current would be carried at that energy.", "For the coupling and the range of masses, a band is taken as a parabola in each direction, which understates α and the polaron's mass where it flattens further out. Where it doesn't reach the phonons' energy, the parabola is fitted where it comes nearest to that, and is rough. In the coupling, a split-off band counts by its Boltzmann factor at 300 K, or is left out if it's over 0.04 eV away and flat in some direction. A polaron's mass is the conductivity mass times the factor that Feynman's whole solution gives for the ellipsoid that best fits its band.", "The remaining notes are on the crystal's structure and ground state.", "The crystal lies 21 meV per atom above another structure of this formula, one built by analogy with a form of SrLaCuS₃, in space group Pnma."]}, "run_times": {"this_property": ["r²SCAN+rVV10 finite-difference Γ-point phonons with their ground state (12 atoms, 81 k-points): 2.1 min on 16 vCPUs (AMD EPYC).", "r²SCAN DFPT permittivity and Born charges with their ground state (12 atoms, 81 k-points, further k-points of its own for the field's response): 65 s on 16 vCPUs (AMD EPYC).", "r²SCAN+rVV10 single point with band energies, 2 runs (12 atoms, 40 k-points, bands at 56 k-points): 11 to 12 s each on 16 vCPUs (AMD EPYC).", "Together these used 57 vCPU-minutes."]}}